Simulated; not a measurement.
{"formula": "EuS", "space_group": "Fm-3m", "property": "the elastic constants, and the bulk, shear and Young's moduli, in a hybrid", "method": {"name": "small strains in a hybrid, starting from the crystal as relaxed in PBE0", "program": "dft", "run_in": "PBE0", "as_run": ["The DFT code strained the relaxed crystal in PBE0. Its stresses aren't corrected for its coarse k-mesh, since r²SCAN may not hold this insulator's state."], "in_general": "The crystal is strained slightly along each independent direction, in the hybrid that relaxed it and its own magnetic order. Each cell's atoms are relaxed on a coarse k-mesh, and r²SCAN's change of stress on a fine one corrects for that, except in a magnetic or correlated insulator, or where a strain nearly closes r²SCAN's gap. The moduli are Hill's means at 0 K. The DFT code relaxes the crystal and each strained cell's atoms, and gives the stresses. Our own scripts combine them and fit the constants."}, "notes": ["The DFT code strained the relaxed crystal in PBE0. Its stresses aren't corrected for its coarse k-mesh, since r²SCAN may not hold this insulator's state."], "values": {"bulk_modulus_in_GPa": 51, "shear_modulus_in_GPa": 37, "Young's_modulus_in_GPa": 88}, "structure": {"cell": {"a": 5.974}, "sites": [["Eu", "4a", 0, 0, 0], ["S", "4b", 0.5, 0.5, 0.5]], "relaxed_in": "PBE0", "starting_structure": "a measured one from the Crystallography Open Database"}, "notes_on_the_results": {"notes": ["Elastic constants in GPa (atoms relaxed under strains of about 1%): C₁₁ = 122, C₁₂ = 15.4, C₄₄ = 28.3.", "A polycrystal, by Hill's mean: bulk modulus 50.9 GPa, shear modulus 36.5 GPa, Young's modulus 88.4 GPa, Poisson's ratio 0.21."]}, "run_times": {"this_calculation": ["PBE0 relaxation in a fixed cell for the elastic constants, 3 runs (2 atoms, 9×9×9 k-mesh, spin-polarised, 1 step): 2.6 to 5.1 min each on 16 vCPUs, summing to 10 min."]}}